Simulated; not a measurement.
{"formula": "La2Sn2O7", "space_group": "Fd-3m", "property": "Raman spectrum", "method": {"name": "harmonic modes at Γ, from force constants, Born charges and Raman tensors by perturbation theory in r²SCAN, with Placzek's formula for a powder's areas at 532 nm and 300 K, off resonance", "program": "The DFT code, with our own scripts for the modes, their symmetries and their areas", "known_error": "In our tests on 40 insulators, half of 110 measured Raman lines were met within 1.4%, and nine in ten within 7%; the line of largest area was the one that is measured strongest in 8 of 10 crystals (whose spectra we took from memory), and no efficiency was set against a measured one."}, "notes": ["Strongest means of largest area. Widths aren't calculated, and a narrow line may stand taller.", "The values leave out spin–orbit coupling.", "The remaining notes are on the crystal's structure and ground state.", "The gap in r²SCAN is typically 20 to 30% too narrow, by our tests."], "structure": {"origin_choice": 2, "cell": {"a": 10.728}, "sites": [["La", "16c", 0, 0, 0], ["Sn", "16d", 0.5, 0.5, 0.5], ["O", "8a", 0.125, 0.125, 0.125], ["O", "48f", 0.4201, 0.125, 0.125]], "relaxed_in": "r²SCAN", "starting_structure": "a calculated one from the Materials Project"}, "values": {"lines_allowed_by_symmetry": 6, "strongest_line_cm-1": 292, "strongest_line_percent_of_area": 49, "strongest_line_efficiency_1e-9_per_cm_per_sr": 180, "total_efficiency_1e-9_per_cm_per_sr": 370, "lines": [{"frequency_cm-1": 292, "symmetry": "T2g", "area_percent_of_strongest": 100, "kinetic_energy_and_motion": "O 100%"}, {"frequency_cm-1": 324, "symmetry": "Eg", "area_percent_of_strongest": 9, "kinetic_energy_and_motion": "O 100%"}, {"frequency_cm-1": 389, "symmetry": "T2g", "area_percent_of_strongest": 27, "kinetic_energy_and_motion": "O 100%"}, {"frequency_cm-1": 483, "symmetry": "A1g", "area_percent_of_strongest": 45, "kinetic_energy_and_motion": "O 100%"}, {"frequency_cm-1": 516, "symmetry": "T2g", "area_percent_of_strongest": 21, "kinetic_energy_and_motion": "O 100%"}, {"frequency_cm-1": 685, "symmetry": "T2g", "area_percent_of_strongest": "<1", "kinetic_energy_and_motion": "O 100%; stretches Sn–O"}], "optical_modes_by_where_symmetry_allows_them": {"Raman": "A1g + Eg + 4T2g", "infrared": "7T1u", "neither Raman nor infrared": "3A2u + 3Eu + 2T1g + 4T2u"}, "mean_electronic_permittivity": 4.19}, "ground_state": {"method": "r²SCAN", "program": "dft", "energy_above_hull_meV_per_atom": 0, "magnetic_order": "none"}, "notes_on_the_results": {"notes": ["A separate calculation of its harmonic spectrum, by frozen waves, found no imaginary mode at its own wavevectors."]}, "run_times": {"this_property": ["r²SCAN DFPT Γ-point phonons, permittivity and Born charges with their ground state (22 atoms, 3×3×3 k-mesh, 3×3×3 k-mesh for the density and further k-points of its own for the field's response): 39 s on 16 vCPUs (AMD EPYC).", "r²SCAN DFPT Raman tensors and χ⁽²⁾ with their ground state (22 atoms, 2×2×2 k-mesh, 3×3×3 k-mesh for the density and further k-points of its own for the field's response): 42 s on 16 vCPUs (AMD EPYC).", "Together these used 22 vCPU-minutes."]}}